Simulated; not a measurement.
{"material": "amorphous Zr₂₉Ti₂₈Sr₂₃Si₂₀ oxide", "family": "amorphous high-κ oxides", "design": {"base": "Ti", "second": "Zr", "second_percent": 29, "third": "Sr", "third_percent": 23, "fourth": "Si", "fourth_percent": 20, "nitrogen": 0}, "nominal_atomic_percent": {"O": 63.9, "Si": 7.22, "Sr": 8.3, "Ti": 10.11, "Zr": 10.47}, "method": "One cell of this glass, which learned potentials quenched from the melt and DFT then relaxed. One cell's values scatter about the glass's. Springs kept the hot anions from pairing. So fast a quench leaves more disorder than a real glass has, and the composition may really crystallise or unmix. VASP then calculated the cells in r²SCAN+rVV10 at one k-point, without spin. A cell counts as relaxed if no force is over 0.15 eV/Å. A learned potential proposes how the ions follow a strain or a field, and directions in which it slides are pinned. That can leave one cell's modulus a fifth too high. The moduli are Voigt's averages, an upper bound. Neighbours are counted within 1.32 times the cation's usual distance to its three nearest anions, and their means are over the cations. The mean bond length averages each kind of bond's median. The formation energy is from the elements' crystals and molecules, whose runs had their own cutoff and k-meshes, with no correction. The electrons' responses are plain r²SCAN's. The spectrum is of independent electrons on a finer mesh, with the empty bands raised by HSE06's shift. Tauc's line is fitted where α is 30,000 to 200,000 per cm, and no gap is given where it ends well below the cells' lowest transitions. The index is at 633 nm, from ε∞ in a finite field, with that spectrum's dispersion.", "check_against_measurements": {"summary": "Against measurements on dense films and bulk glasses of oxides and oxynitrides, this method's mean error, and its root-mean-square error in a change, were: density 1% low and 5% (45 cases); Young's modulus 18% low and 21% (29 cases); index 1% high and 3% (34 cases); dielectric constant κ 3% low and 37% (76 cases); Tauc gap 13% low and 23% (31 cases, and 1 with no value). Over amorphous materials of all sorts, they were 1% high and 2% for 50 bond lengths, and 1% high and 13% for 53 coordination numbers. No formation energy or thermal conductivity was compared.", "properties": {"density": {"bar": "met", "least_change_taken_as_resolved": "12%"}, "Young's modulus": {"bar": "missed, with an error in a change of 21% (23% among films), against a bar of 11% and 64% for predicting no change", "least_change_taken_as_resolved": "26%"}, "refractive index": {"bar": "missed, with an error in a change of 4.1% among films, against a bar of 3.5% and 19% for predicting no change", "least_change_taken_as_resolved": "7%"}, "dielectric constant κ": {"bar": "missed, with an error in a change of 37% (45% among films), against a bar of 15% and 90% for predicting no change", "least_change_taken_as_resolved": "57%"}, "Tauc gap": {"bar": "missed, with an error in a change of 23%, against a bar of 9% and 39% for predicting no change", "least_change_taken_as_resolved": "26%"}, "mean bond length": {"bar": "missed, with an error in a change of 2.7% among films, against a bar of 2% and 22% for predicting no change", "least_change_taken_as_resolved": "4%"}, "mean coordination number": {"bar": "missed, with an error in a change of 13% (15% among films), against a bar of 10% and 69% for predicting no change", "least_change_taken_as_resolved": "17%"}}}, "atoms_in_the_cell": {"O": 62, "Si": 7, "Sr": 8, "Ti": 10, "Zr": 10}, "density_g_per_cm3": 4.148, "mean_coordination": 5.743, "mean_bond_length_angstrom": 2.143, "formation_energy_ev_per_atom": -3.395, "failures": ["It gave no elastic constants. They came out unstable, which this method's noise can cause."], "structure_from_the_learned_potential": {"cubic_cell_side_angstrom": 10.966, "positions_angstrom": {"O": [[10.903, 5.682, 4.3], [8.521, 8.072, 0.263], [8.536, 7.0, 5.931], [4.133, 2.098, 4.871], [5.315, 4.83, 3.293], [3.246, 8.557, 7.97], [5.792, 0.909, 7.393], [7.242, 10.849, 10.111], [6.907, 9.221, 4.808], [10.707, 3.717, 8.338], [8.478, 0.785, 5.914], [9.375, 7.502, 3.244], [10.941, 9.57, 4.037], [6.667, 2.838, 4.248], [1.655, 5.724, 8.728], [4.129, 5.923, 8.168], [6.544, 5.212, 6.181], [1.232, 4.912, 6.344], [3.104, 9.694, 0.647], [3.52, 5.093, 5.467], [9.833, 9.382, 9.408], [4.859, 0.729, 0.35], [0.319, 2.096, 1.716], [6.374, 2.665, 1.211], [9.735, 1.177, 3.648], [1.722, 0.025, 9.735], [7.617, 4.991, 8.682], [7.533, 9.912, 7.784], [1.469, 3.592, 3.68], [7.572, 7.58, 8.862], [9.216, 3.467, 2.514], [2.779, 2.408, 1.462], [5.066, 6.919, 1.831], [4.445, 9.849, 3.047], [6.074, 6.257, 10.344], [7.36, 2.718, 7.602], [1.912, 1.03, 3.593], [3.153, 10.55, 5.827], [9.27, 1.526, 8.618], [7.851, 5.596, 1.536], [0.236, 7.523, 6.886], [2.906, 3.215, 9.517], [9.982, 6.497, 9.47], [2.872, 5.798, 2.891], [5.972, 7.835, 6.86], [9.487, 9.339, 6.012], [5.654, 8.787, 0.216], [1.419, 8.358, 9.859], [6.672, 10.718, 1.944], [8.981, 3.9, 10.395], [3.641, 7.171, 10.601], [8.833, 1.267, 1.091], [4.323, 4.638, 0.882], [5.613, 2.493, 9.561], [9.203, 4.649, 6.597], [4.798, 3.455, 7.238], [1.759, 7.419, 4.625], [2.191, 2.425, 6.765], [0.43, 0.602, 5.94], [8.129, 5.147, 4.118], [0.553, 9.548, 0.891], [10.708, 6.269, 1.049]], "Si": [[5.12, 7.241, 0.219], [9.738, 1.944, 2.241], [4.279, 5.505, 2.222], [5.8, 2.432, 7.99], [8.093, 5.438, 5.693], [1.737, 9.753, 10.743], [1.699, 2.355, 2.654]], "Sr": [[0.763, 9.781, 7.723], [2.011, 9.554, 2.952], [10.79, 3.031, 5.638], [4.816, 10.326, 8.978], [3.958, 8.213, 5.623], [6.004, 0.497, 4.48], [7.277, 8.247, 2.507], [0.634, 2.21, 10.109]], "Ti": [[2.578, 1.184, 5.418], [4.818, 10.144, 1.343], [10.059, 10.866, 5.009], [2.848, 7.138, 8.978], [8.106, 9.186, 9.611], [8.904, 3.452, 8.656], [7.932, 0.814, 7.579], [7.608, 8.668, 6.308], [7.047, 0.948, 0.642], [1.887, 5.53, 4.501]], "Zr": [[4.204, 2.826, 0.065], [2.772, 4.192, 7.626], [6.143, 6.251, 8.073], [8.217, 5.883, 10.433], [7.115, 3.885, 2.609], [9.731, 5.642, 2.639], [10.816, 5.793, 7.728], [5.103, 3.825, 5.164], [10.564, 7.786, 4.929], [10.556, 7.928, 10.914]]}}, "structure_relaxed_by_dft": {"cubic_cell_side_angstrom": 10.951, "positions_angstrom": {"O": [[10.886, 5.663, 4.296], [8.484, 8.063, 0.249], [8.546, 6.984, 5.927], [4.135, 2.079, 4.879], [5.306, 4.833, 3.301], [3.237, 8.554, 7.974], [5.781, 0.912, 7.397], [7.214, 10.842, 10.073], [6.944, 9.217, 4.784], [10.694, 3.705, 8.333], [8.448, 0.78, 5.886], [9.373, 7.499, 3.236], [10.936, 9.555, 4.04], [6.669, 2.844, 4.255], [1.639, 5.699, 8.728], [4.103, 5.932, 8.14], [6.54, 5.198, 6.175], [1.226, 4.899, 6.334], [3.108, 9.665, 0.654], [3.514, 5.083, 5.471], [9.809, 9.366, 9.383], [4.843, 0.726, 0.34], [0.333, 2.093, 1.71], [6.343, 2.653, 1.229], [9.724, 1.162, 3.625], [1.767, 0.02, 9.707], [7.615, 4.979, 8.669], [7.522, 9.899, 7.753], [1.477, 3.574, 3.69], [7.553, 7.572, 8.824], [9.203, 3.461, 2.513], [2.807, 2.397, 1.487], [5.06, 6.924, 1.828], [4.448, 9.847, 3.057], [6.071, 6.255, 10.319], [7.357, 2.722, 7.566], [1.917, 1.012, 3.602], [3.134, 10.53, 5.88], [9.254, 1.508, 8.597], [7.839, 5.595, 1.532], [0.257, 7.511, 6.891], [2.921, 3.2, 9.506], [9.964, 6.499, 9.453], [2.859, 5.805, 2.89], [5.975, 7.806, 6.817], [9.494, 9.321, 6.025], [5.647, 8.786, 0.199], [1.408, 8.347, 9.852], [6.672, 10.711, 1.924], [8.976, 3.885, 10.392], [3.63, 7.156, 10.581], [8.819, 1.276, 1.067], [4.321, 4.644, 0.885], [5.659, 2.491, 9.573], [9.194, 4.632, 6.583], [4.798, 3.461, 7.253], [1.75, 7.405, 4.633], [2.182, 2.415, 6.768], [0.418, 0.603, 5.933], [8.116, 5.153, 4.101], [0.545, 9.564, 0.886], [10.68, 6.273, 1.033]], "Si": [[5.112, 7.237, 0.21], [9.73, 1.942, 2.223], [4.27, 5.511, 2.228], [5.806, 2.438, 7.992], [8.086, 5.427, 5.681], [1.746, 9.738, 10.731], [1.707, 2.336, 2.66]], "Sr": [[0.76, 9.772, 7.702], [2.013, 9.528, 2.948], [10.756, 3.021, 5.611], [4.689, 10.379, 8.966], [3.927, 8.186, 5.646], [6.011, 0.494, 4.449], [7.277, 8.232, 2.491], [0.641, 2.21, 10.088]], "Ti": [[2.576, 1.179, 5.432], [4.823, 10.134, 1.348], [10.038, 10.842, 5.002], [2.821, 7.124, 8.968], [8.069, 9.177, 9.579], [8.895, 3.437, 8.646], [7.91, 0.81, 7.553], [7.608, 8.651, 6.297], [7.029, 0.958, 0.615], [1.878, 5.504, 4.506]], "Zr": [[4.217, 2.824, 0.082], [2.766, 4.189, 7.629], [6.127, 6.233, 8.056], [8.214, 5.866, 10.418], [7.101, 3.889, 2.606], [9.724, 5.636, 2.632], [10.787, 5.783, 7.718], [5.099, 3.82, 5.166], [10.558, 7.77, 4.927], [10.515, 7.947, 10.904]]}}, "run_times": ["melt and quench on the learned potential PET-MAD-S 1.6 (with VASP's single points, to correct its pressure), 6 runs (97 to 100 atoms): 6,992 to 9,070 s each on 4 vCPUs (AMD EPYC).", "r²SCAN+rVV10 relaxation in VASP, 6 runs (97 to 100 atoms): 316 to 1,124 s each on 16 vCPUs (AMD EPYC, Intel Xeon).", "r²SCAN response to a field in VASP, 4 runs (97 to 100 atoms): 1,753 to 2,219 s each on 16 vCPUs (AMD EPYC).", "r²SCAN+rVV10 force constants in VASP, 4 runs (97 to 100 atoms): 574 to 1,383 s each on 16 vCPUs (AMD EPYC, Intel Xeon).", "r²SCAN+rVV10 elastic constants in VASP, 4 runs (97 to 100 atoms): 832 to 1,100 s each on 16 vCPUs (AMD EPYC, Intel Xeon).", "HSE06 levels in VASP, 4 runs (97 to 100 atoms): 174 to 299 s each on 16 vCPUs (AMD EPYC, Intel Xeon).", "r²SCAN optical spectrum in VASP, 4 runs (97 to 100 atoms): 745 to 1,118 s each on 16 vCPUs (AMD EPYC).", "r²SCAN+rVV10 elastic constants in VASP, with no result, 2 runs: 895 to 1,016 s each on 16 vCPUs (Intel Xeon)."]}